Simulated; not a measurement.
{"step": "CH2N* → CH2* + N*", "face": "NiSi(111)", "about": "Part of a network of reactions for the thermal atomic layer deposition of NiSi on itself. The slab was cut from the crystal at rev-vdW-DF2's lattice (a = 5.156, b = 3.364, c = 5.600 Å), and is 8.2 Å thick, with its lowest 57% of atoms held and Ni and Si outermost. In rev-vdW-DF2 it had the lowest surface energy, by only 1 to 3%, of 39 endings of 9 low-index faces that aren't polar, each in its smallest cell, at chemical potentials midway between those of the film's equilibria with its two neighbouring solids. In rev-vdW-DF2's tests of this slab with Cl, CO and an adatom, a finer k-mesh than the energies' moved an energy of adsorption by up to 0.01 eV (0.8%), a wider cell (where the site was the same) by 0.009 eV (0.7%), and more held layers by 0.03 eV (2.3%), where the percentages are of those energies' mean size.", "method": "Plane-wave PAW DFT in our DFT code. rev-vdW-DF2 made the structures and vibrations, from starts that learned potentials proposed, and r²SCAN+rVV10, optB88-vdW and RPBE are single points on those structures. optB88-vdW is close kin to rev-vdW-DF2, so their agreement shows little, and RPBE has no dispersion, so it binds large fragments too weakly. A star marks what is adsorbed. Each fragment is alone in its cell on a clean face, where a film that grows is crowded and rough. Energies are electronic, with no zero-point energy unless they say so. The slab is Ni42Si48, with its lowest 51 atoms held, in a cell of 1.16 nm² by 25 Å, with a dipole correction. Its k-mesh is 2×2 shifted for structures and 3×3 shifted for energies, which are extrapolated from a Gaussian smearing of 0.2 eV. Each energy had a search for lower electronic states. rev-vdW-DF2's also tested for a magnet, and the other methods have spin only where it found one. Wavenumbers are with the slab held still, so by the reduced mass the stretch of a bond to one of its atoms is too low, by up to about half where that atom is much the lighter. Reactants and products are each at their lowest found, and apart, from runs that aren't among those timed here. Atoms count as bonded within 1.22 times the sum of their covalent radii plus 0.1 Å, and hollows of different stacking aren't told apart.", "search": "The learned potential PET-MAD began 18 scans and 40 guesses with the bonds half made, and refined the lowest, which it also tried at 24 other places. Another learned potential climbed from 32 copies of the lowest tops. DFT tried 2 of the lowest paths, and a lower one may exist. Moves between sites and conformers are taken to be faster than the step. One calculator jumped between all these structures, which is the likely cause of any warning on its trajectory's energy.", "known_errors": ["Against 15 barriers of small molecules on Ru, Rh, Ir and NiAl, derived from measurements (three are those of functionals that match molecular beams, one of them RPBE), the mean absolute error was 0.41 eV (46% of the mean size) in rev-vdW-DF2, 0.50 (55%) in r²SCAN+rVV10, 0.35 (39%) in optB88-vdW and 0.16 (18%) in RPBE. On average rev-vdW-DF2 put the 7 from the gas 0.56 eV (77%) too low, the 5 splittings on the surface 0.29 eV (31%) too low and the 3 recombinations 0.28 eV (22%) too high. In rev-vdW-DF2, 29 differences between them of over 0.2 eV (0.87 on average) were 58% off, and 86% had the right sign. So rev-vdW-DF2 missed our pass mark (0.2 eV and 25%, with differences under 50% off and 85% right in sign). RPBE met it. Trends between faces are barely tested. No measured case had a halogen, a precursor or a large ligand, or was on Mo or a silicide.", "A random 162 steps were searched again on PET-MAD alone, about three times as hard and from another seed. In rev-vdW-DF2 its top was over 0.1 eV lower (about 14% of a typical barrier) in 24, and that much higher in 11. Only 10 of the lower ones were converged saddles that lead to the products, and those were at most 0.5 eV lower.", "As a test of the program alone, VASP made r²SCAN+rVV10 single points on the same structures for 1099 steps of smaller fragments without spin. Its barriers differed from our DFT code's by a mean 0.004 eV (0.6% of their mean size), and by at most 0.03."], "outcome": "The top is a saddle that was converged on DFT's forces, with a negative curvature along its mode. DFT relaxations from its two sides gave the structures before and after it. Those could stop at 0.05 eV/Å, so either may be a shelf and no true minimum.", "top_above_the_reactants_eV": {"rev-vdW-DF2": 1.57, "r²SCAN+rVV10": 1.64, "optB88-vdW": 1.51, "RPBE": 1.61, "range": "0.13 eV, 8% of their mean size (0.13 eV without RPBE)"}, "reaction_energy_eV": {"rev-vdW-DF2": -0.09, "r²SCAN+rVV10": -0.19, "optB88-vdW": -0.13, "RPBE": -0.02, "range": "0.17 eV, 158% of their mean size (0.10 eV without RPBE)", "signs": "too near zero to tell"}, "rates": {"about": "By transition-state theory, at kT/h over the highest in free energy of the top and the two sides, with no tunnelling, diffusion or count of equivalent paths. Where two fragments meet, a constant is per site, and is to be multiplied by both coverages. The adsorbate's atoms vibrate harmonically on a rigid slab, with imaginary modes and those under 50 cm⁻¹ raised to that, which understates the entropy of what is loosely bound.", "°C": [200, 300, 400], "forward": {"rev-vdW-DF2_zero_point_change_to_the_top_eV": -0.12, "rev-vdW-DF2_prefactor_over_the_top_at_300_°C_per_s": "2.6e+13", "log10_rate_constant_per_s": {"rev-vdW-DF2": [-2.1, 0.7, 2.7], "r²SCAN+rVV10": [-2.9, 0.0, 2.1], "optB88-vdW": [-1.5, 1.2, 3.1], "RPBE": [-2.6, 0.3, 2.3], "range": [1.4, 1.2, 1.0], "range_without_RPBE": [1.4, 1.2, 1.0]}}, "backward": {"rev-vdW-DF2_zero_point_change_to_the_top_eV": -0.06, "rev-vdW-DF2_prefactor_over_the_top_at_300_°C_per_s": "2.5e+13", "log10_rate_constant_per_s": {"rev-vdW-DF2": [-3.7, -0.6, 1.5], "r²SCAN+rVV10": [-5.5, -2.1, 0.3], "optB88-vdW": [-3.4, -0.4, 1.7], "RPBE": [-3.4, -0.4, 1.8], "range": [2.1, 1.7, 1.5], "range_without_RPBE": [2.1, 1.7, 1.4]}}}, "in_rev-vdW-DF2": {"apart": {"CH2N*": "C to 1 Si; N to 2 Si", "CH2*": "C to 2 Si", "N*": "N to 3 Si"}, "along_the_path": {"before": {"eV_against_the_top_on_the_structures_mesh": -1.35, "parting_C1–N4_Å": 1.5, "bonded": "C to 1 Si; N to 1 Ni and 2 Si"}, "top": {"eV_against_the_top_on_the_structures_mesh": 0.0, "parting_C1–N4_Å": 2.49, "bonded": "C to 1 Si; N to 1 Ni and 2 Si"}, "after": {"eV_against_the_top_on_the_structures_mesh": -0.9, "parting_C1–N4_Å": 3.85, "bonded": "C to 1 Ni and 1 Si; N to 1 Ni and 2 Si"}}, "at_the_top": {"bonds_to_the_slab_Å": {"C1–Si(s)": [1.81], "N4–Si(s)": [1.74, 1.75], "N4–Ni(s)": [2.18]}, "own_bonds_Å": {"C1–H2": 1.09, "C1–H3": 1.09}, "bader_charge_e": -2.47, "bader_charges_e": {"C1": -0.78, "H2": 0.06, "H3": 0.06, "N4": -1.81}, "work_function_eV": {"clean": 4.92, "with_it": 4.78}, "d_band_centre_of_the_bonded_atoms_when_clean_eV": -2.19, "largest_move_of_a_slab_atom_Å": 0.35, "wavenumbers_cm-1": "247i 172 233 334 406 634 668 742 748 1331 3023 3115", "structure_Å": "C1 0.00 0.00 1.65; H2 0.67 0.36 2.44; H3 -1.03 -0.17 1.97; N4 -0.74 1.99 0.36; Si(s) 0.61 -0.48 0.02; Ni(s) -0.20 1.07 -1.53; Si(s) -2.27 2.01 -0.46; Si(s) 0.75 2.72 -0.20"}}, "run_times": ["a search for a fragment's poses with the learned potential PET-MAD (94 atoms): 259 s on 16 vCPUs (AMD EPYC).", "a search for a step's saddles with the learned potential PET-MAD (94 atoms): 1,080 s on 16 vCPUs (AMD EPYC).", "rev-vdW-DF2 search for a saddle and its ends in our DFT code, with the learned potential PET-MAD choosing the steps (94 atoms): 778 s on 16 vCPUs (AMD EPYC).", "rev-vdW-DF2 relaxation of a slab in our DFT code (90 atoms): 40 s on 16 vCPUs (AMD EPYC).", "rev-vdW-DF2 single point on a slab in our DFT code, with a search for lower electronic states, 3 runs (90 to 94 atoms): 27 to 467 s each on 16 vCPUs (AMD EPYC).", "r²SCAN+rVV10 single point on a slab in our DFT code, with a search for lower electronic states, 2 runs (90 to 94 atoms): 126 to 196 s each on 16 vCPUs (AMD EPYC).", "optB88-vdW single point on a slab in our DFT code, with a search for lower electronic states, 2 runs (90 to 94 atoms): 44 to 93 s each on 16 vCPUs (AMD EPYC).", "RPBE single point on a slab in our DFT code, with a search for lower electronic states, 2 runs (90 to 94 atoms): 29 to 51 s each on 16 vCPUs (AMD EPYC).", "searches for saddles and their ends with a learned potential, and not DFT (94 atoms): 6 s on one shared H100.", "rev-vdW-DF2 force constants of an adsorbate by finite differences in our DFT code (94 atoms): 562 s on 16 vCPUs (AMD EPYC)."]}